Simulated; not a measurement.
{"formula": "Ru2AsP3", "space_group": "Pm", "property": "spin–orbit splittings at the band edges", "method": {"name": "r²SCAN with spin–orbit coupling", "program": "dft", "known_error": "In our tests on 11 semiconductors with no atom heavier than tellurium, r²SCAN's split-off energies were typically 5% under the measured ones (in Carrier and Wei, arXiv:cond-mat/0403409), while its gaps are usually too narrow, and its spin splittings have had only one test against measurement (Sakano et al., arXiv:1205.3005)."}, "notes": ["The bands, and so the gap, were made self-consistent with spin–orbit coupling, with no atom moved.", "Coordinates of k are in the reciprocal axes of the conventional cell."], "caution": "The crystal's structure or ground state is in some doubt; see the notes after the results.", "structure": {"cell": {"a": 5.197, "b": 2.923, "c": 5.98, "beta": 90.81}, "sites": [["Ru", "1a", 0, 0, 0], ["Ru", "1b", 0.4843, 0.5, 0.5135], ["As", "1a", 0.8341, 0, 0.3807], ["P", "1a", 0.1681, 0, 0.6423], ["P", "1b", 0.332, 0.5, 0.134], ["P", "1b", 0.6586, 0.5, 0.882]], "relaxed_in": "r²SCAN", "starting_structure": "a calculated one from the Open Quantum Materials Database"}, "values": {"r²SCAN_gap_without_the_coupling_eV": 0.45, "r²SCAN_gap_with_the_coupling_eV": 0.43, "valence_top_at": "near k = (0.5, 0.15, −0.5)", "conduction_bottom_at": "near k = (0, 0.23, 0)", "valence_spin_splitting_meV": 38, "conduction_spin_splitting_meV": 13}, "ground_state": {"method": "r²SCAN", "program": "dft", "energy_above_hull_meV_per_atom": 14, "magnetic_order": "none"}, "notes_on_the_results": {"notes": ["Without the coupling, neither edge is a threefold level that lies clear of the other bands, so no split-off energy is given.", "Spins at the valence edge: the band's two branches lie 38 meV apart, with their spins roughly along [3 0 2]. The edge is a valley away from the k-points at which time reversal makes them meet, so it has no linear coefficient. Of such points the band comes nearest to the edge at the zone-boundary point k = (0, 0.5, 0.5), 99 meV lower, near which its branches part by 2αk, with α of 0.05 eV Å along [1 0 −3], under 0.05 along [0 1 0], and next to nothing at right angles to both.", "Spins at the conduction edge: the band's two branches lie 13 meV apart, with their spins roughly along [1 0 −2]. The edge is a valley away from the k-points at which time reversal makes them meet, so it has no linear coefficient.", "The remaining notes are on the crystal's structure and ground state.", "In r²SCAN, a gap as narrow as this crystal's is often half the real one, or less."]}, "run_times": {"this_property": ["r²SCAN+SOC single point with band energies (6 atoms, 168 k-points, with a search for the band edges over many further k-points): 14 s on 16 vCPUs (AMD EPYC)."]}}